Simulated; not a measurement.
{"formula": "LuAgO2", "space_group": "P6_3/mmc", "property": "refractive index and optical absorption", "method": {"name": "r²SCAN by independent particles, moved to HSE06's gap, without excitons, local fields, phonons or spin–orbit coupling", "program": "dft", "known_error": "In our tests on 54 crystals with direct gaps over 1.2 eV, it missed the refractive index measured below the gap by 3% on average, while Abbe numbers were about a quarter too high, and absorption near the edge was often only half the measured."}, "notes": ["r²SCAN puts lutetium's filled 4f level too high, so it may form the valence top here or mix into it, where a real crystal's doesn't.", "The onsets share the error of HSE06's gap. In our tests on 80 compounds of Cu or Ag, HSE06 missed the measured gap by 0.35 eV on average, and was usually too narrow.", "The remaining notes are on the crystal's structure and ground state.", "r²SCAN puts Cu's and Ag's filled d levels too high, so such a compound's gap is typically 0.8 to 1.5 eV too narrow, and can close."], "caution": "Some of these results are doubtful; see the notes after them.", "values": {"refractive_index_at_long_wavelengths": 2.1, "electronic_permittivity": 4.42, "refractive_index_at_589_nm": 2.17, "refractive_index_at_589_nm_by_polarisation": {"across c": 2.2, "along c": 2.11}, "birefringence_at_long_wavelengths": 0.064, "birefringence_at_589_nm": 0.081, "abbe_number": 22, "onset_of_direct_absorption_at_1_per_μm_eV": 4.57, "onset_above_band_gap_eV": 1.03, "onset_of_direct_absorption_at_10_per_μm_eV": 4.86, "direct_absorption_at_589_nm_per_μm": 0, "efficiency_of_an_ideal_solar_cell_0.5_μm_thick_by_direct_absorption_percent": 0.0}, "structure": {"cell": {"a": 3.4, "c": 12.464}, "sites": [["Ag", "2c", "1/3", "2/3", 0.25], ["Lu", "2a", 0, 0, 0], ["O", "4f", "1/3", "2/3", 0.0841]], "relaxed_in": "r²SCAN", "starting_structure": "a calculated one from the Open Quantum Materials Database"}, "ground_state": {"method": "r²SCAN", "program": "dft", "energy_above_hull_meV_per_atom": 0, "magnetic_order": "none"}, "notes_on_the_results": {"notes": ["Every transition is moved up by 1.27 eV, which makes the least direct gap 3.98 eV, as in HSE06. The band gap in HSE06 is 3.54 eV, and without phonons nothing is absorbed between the two.", "The transition across r²SCAN's least direct gap, at Γ, is forbidden or nearly so: its Kane energy 2|p|²/m is under 0.01 eV. The first transition at that point whose mean Kane energy is 1 eV or more lies 0.56 eV higher.", "Direct absorption that is under 1 per μm, but can still matter in a thick piece, begins at the least direct gap of 3.98 eV.", "Some polarisation reaches 1 per μm at 4.55 eV, and at 5.01 eV all of them do, a spread of 0.46 eV. By axis, it is first reached at 4.55 eV across c and 5.01 eV along c.", "Up to 11 eV, the mean ε₂, smoothed by 0.1 eV, has peaks of 9.9 at 5.4 eV, 4.2 at 7.6 eV and 3.3 at 10.2 eV.", "Spin–orbit coupling, which is left out, narrows the band gap by 0.06 eV, and may move the onsets by as much."]}, "run_times": {"this_property": ["HSE06 single point with band energies (8 atoms, 98 k-points, bands at 4 k-points): 20 s on 16 vCPUs (Intel Xeon).", "r²SCAN single point with independent-particle optics (8 atoms, 192 k-points, 93 bands, k·p interpolation between the k-points): 48 s on 4 vCPUs (Intel Xeon).", "r²SCAN single point with independent-particle optics (8 atoms, 192 k-points, 1 k-point for the optics, 24 empty bands): 16 s on 4 vCPUs (Intel Xeon).", "Together these used 9.6 vCPU-minutes."]}}